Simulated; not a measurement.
{"formula": "Al2PuAmO6", "space_group": "Cm", "property": "magnetic ground state among collinear orders", "method": {"name": "r²SCAN", "program": "dft", "known_error": "On compounds of Ce, Yb and the actinides in our tests, it told rightly whether a magnet has a net moment or is an antiferromagnet in 29 of 41, and gave moments to 30 of 43 that have no magnetic order."}, "notes": ["The moments are spins alone, and a site's is that within a sphere whose radius is about 0.4 of its atom's shortest bond.", "A label such as O4 counts that element's sites, in the structure's order.", "The values with spin–orbit coupling rest on a further run, with no atom moved and the spins started along c. All the others leave it out. A small change in an actinide's spin doesn't show that the coupling matters little.", "The polarisation is averaged over about 0.1 eV.", "Nearly all the compounds of Am from which the hull is built are copies of like elements' compounds, so a missing competing phase is likelier than usual.", "A partly filled 5f shell has several states in r²SCAN, and a calculation can end in one that is up to 0.1 eV per atom above the lowest, with another gap and another ranking of the magnetic orders. In our tests against measurement, r²SCAN bound trivalent americium too weakly, by about 0.8 eV for each Am atom, and tetravalent by 0.4. So it can make americium divalent where it really isn't.", "r²SCAN can give a metal moments that are too large, or that the real one lacks, and can choose the wrong order."], "caution": "Some of these results are doubtful; see the notes after them.", "values": {"magnetic_order": "ferromagnetic", "kind_of_order_is_decided_in_this_method": true, "net_moment_μB_per_formula_unit": 11.0, "magnetisation_T": 1.21, "site_moments_μB": {"Pu": 4.4, "Am": 5.67, "O4": -0.04}, "spin_polarisation_at_fermi_level_percent": 100, "whole_band_gap_of_the_insulating_spin_eV": 4.68, "with_spin_orbit": {"sizes_of_spin_moments_μB": {"Pu": 4.24, "Am": 5.5}, "net_spin_moment_μB_per_formula_unit": 10.7}, "without_it_on_the_same_k_points": {"sizes_of_spin_moments_μB": {"Pu": 4.4, "Am": 5.67}, "net_spin_moment_μB_per_formula_unit": 11.0}, "list_of_orders": [{"order": "parallel spins", "energy_meV_per_magnetic_atom": 0}, {"order": "spins opposed in half of the Am–Pu pairs at 3.71 Å, half at 3.73 Å, all of the Pu–Pu pairs at 5.27 Å, none of the Am–Am pairs at 5.27 Å and half of the Pu–Pu pairs at 5.32 Å", "energy_meV_per_magnetic_atom": 6.5}, {"order": "spins opposed in half of the Am–Pu pairs at 3.71 Å, none at 3.73 Å, half of the Pu–Pu pairs at 5.27 Å, half of the Am–Am pairs at 5.27 Å and half of the Pu–Pu pairs at 5.32 Å", "energy_meV_per_magnetic_atom": 17.7}, {"order": "Am opposed to Pu (spins opposed in all of the Am–Pu pairs at 3.71 Å, all at 3.73 Å, none of the Pu–Pu pairs at 5.27 Å, none of the Am–Am pairs at 5.27 Å and none of the Pu–Pu pairs at 5.32 Å)", "energy_meV_per_magnetic_atom": 31}]}, "structure": {"cell": {"a": 7.478, "b": 7.424, "c": 5.326, "beta": 134.45}, "sites": [["Al", "4b", 0, 0.2499, 0], ["Pu", "2a", 0.0005, 0, 0.4992], ["Am", "2a", 0.4991, 0, 0.4993], ["O", "2a", 0.5487, 0, 0.0164], ["O", "2a", 0.9563, 0, 0.9931], ["O", "4b", 0.248, 0.2096, 0.996], ["O", "4b", 0.2495, 0.2434, 0.4999]], "relaxed_in": "r²SCAN", "starting_structure": "a guess, made by putting other elements into another crystal's structure, with its cell estimated from like compounds, by learned potentials and a fit to DFT's volumes"}, "ground_state": {"method": "r²SCAN", "program": "dft", "energy_above_hull_meV_per_atom": 6}, "notes_on_the_results": {"notes": ["By their coarse meshes of k-points, the list's energies can be several meV off.", "One compound that might be among its lowest competing phases, Pu₉AmO₂₀ (structure by analogy, space group P-1, with 30 atoms in its primitive cell), went uncalculated, so the energy above the hull may be too low.", "The moments on plutonium and americium are the spins alone, without the orbital moment, which opposes the spin and is usually as large or larger. The real moments on plutonium and americium, and their order, may be quite different, or they may vanish. With five 5f electrons plutonium's real moment is about 1 μB at most, and with six it is zero, so a larger spin here doesn't mean a larger real moment.", "The pairs that O bridges at over 140° are Am–O–Am at 5.27 Å (179°) and 5.32 Å (169 to 172°); and Pu–O–Pu at 5.27 Å (179°) and 5.32 Å (170 to 173°).", "This is the lowest state found from 13 collinear starts. The list's distances and energies, per Pu or Am atom, are from rougher runs with fewer k-points, on the structure relaxed from parallel spins. With the two compared states relaxed and with the full k-points, the best other state of short period (spins opposed in half of the Am–Pu pairs at 3.71 Å, none at 3.73 Å, half of Pu–Pu at 5.27 Å, half of Am–Am at 5.27 Å and half of Pu–Pu at 5.32 Å) lies 17.4 meV per Pu or Am atom higher. An order that turns over less often, as with two layers up and two down, or unevenly, as with one spin in four, lies closer to parallel spins, at +6.4 meV per Pu or Am atom with the full k-points, but isn't counted as the best other state. The list leaves out further states, from +18.0 up.", "It is a half-metal, with its gap in the minority spin. r²SCAN puts the filled 5f levels of plutonium and americium too high and the empty ones too low, which can close a gap, and then makes its magnetic order and spin polarisation unreliable. Such salts are usually insulators, so the real crystal may well have a gap."]}}